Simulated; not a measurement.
{"material": "amorphous Zn₆₉W₁₉Ge₁₂ oxide", "nominal_atomic_percent": {"Ge": 4.8, "O": 60.0, "W": 7.6, "Zn": 27.6}, "how_its_cells_were_made": "The learned potential PET-MAD-S 1.6 cooled 6 melts of about 101 atoms (starting temperature 2200 to 4000 K) at 48 to 88 K/ps, with its pressure corrected to DFT's, to 45% of their starting temperature, and then to 300 K in a few ps. VASP, in r²SCAN+rVV10 without spin, then relaxed each glass's atoms and volume at 0 K. Springs kept the hot anions from pairing. So fast a quench leaves more disorder than a real glass has, and the composition may really crystallise or unmix.", "cell": "Number 3 of 6. One cell's values scatter about the glass's.", "atoms_in_the_cell": {"Ge": 5, "O": 62, "W": 8, "Zn": 28}, "structure": {"method": "A learned potential's quench, last relaxed in r²SCAN+rVV10 by our DFT code.", "cubic_cell_side_angstrom": 10.89, "positions_angstrom": {"Ge": [[8.24, 2.37, 8.58], [3.89, 0.75, 1.99], [3.08, 3.1, 7.43], [6.42, 4.7, 3.98], [5.03, 7.45, 4.51]], "O": [[1.81, 0.44, 6.79], [0.59, 6.99, 0.09], [10.02, 2.31, 8.25], [4.19, 1.84, 6.93], [10.11, 4.15, 5.71], [9.46, 9.95, 7.15], [3.25, 9.02, 7.4], [10.81, 5.09, 8.87], [5.38, 10.59, 7.71], [4.19, 6.62, 0.41], [3.83, 2.39, 1.38], [7.87, 0.7, 8.85], [2.18, 8.64, 9.92], [8.38, 1.98, 3.35], [1.75, 6.37, 5.86], [0.57, 5.52, 3.11], [5.3, 5.98, 3.55], [2.37, 6.21, 8.8], [7.91, 10.58, 1.88], [6.32, 8.6, 4.25], [7.2, 8.45, 7.43], [4.95, 7.08, 6.27], [1.0, 2.53, 0.6], [1.59, 8.13, 2.44], [7.18, 0.66, 5.44], [5.87, 6.15, 9.05], [9.42, 7.1, 9.52], [6.58, 3.94, 2.14], [2.52, 0.46, 3.03], [0.96, 10.39, 0.88], [10.2, 1.29, 5.49], [4.05, 10.56, 5.29], [8.58, 5.72, 7.31], [5.41, 0.52, 2.82], [1.77, 3.39, 6.28], [7.37, 6.29, 0.36], [9.29, 8.04, 2.15], [0.93, 8.99, 4.99], [9.63, 7.02, 5.15], [9.93, 4.56, 1.02], [8.22, 5.06, 3.69], [6.93, 5.31, 5.65], [6.13, 8.33, 1.45], [5.75, 3.15, 4.45], [2.09, 4.89, 0.97], [3.29, 0.3, 9.08], [10.44, 0.12, 3.02], [3.48, 8.0, 4.09], [4.19, 4.47, 7.45], [8.37, 9.43, 10.33], [3.62, 10.58, 0.58], [4.6, 3.8, 10.07], [0.67, 2.89, 3.09], [7.06, 3.03, 7.44], [9.25, 1.37, 0.18], [6.27, 0.86, 0.03], [7.92, 3.68, 9.76], [8.66, 9.74, 4.41], [2.07, 3.01, 8.85], [5.48, 8.71, 9.78], [0.66, 0.14, 9.28], [0.35, 8.0, 7.99]], "W": [[0.61, 4.3, 1.85], [8.9, 5.46, 5.53], [3.51, 10.81, 6.99], [2.04, 10.32, 10.29], [5.82, 7.35, 0.05], [9.14, 0.6, 4.19], [0.69, 6.72, 9.22], [7.95, 0.15, 0.16]], "Zn": [[2.41, 9.59, 3.81], [5.3, 3.55, 0.87], [0.53, 2.83, 4.96], [2.75, 3.08, 10.69], [8.17, 4.94, 1.62], [10.8, 0.4, 7.41], [6.51, 2.05, 2.97], [9.09, 7.64, 0.38], [10.0, 8.89, 5.61], [2.35, 7.01, 1.13], [6.06, 4.12, 8.74], [0.93, 1.16, 2.06], [10.86, 9.11, 2.17], [8.88, 8.61, 8.45], [6.7, 6.56, 7.25], [5.25, 8.57, 7.76], [10.86, 1.88, 10.04], [3.39, 5.89, 6.48], [1.47, 7.05, 4.09], [5.12, 10.79, 9.73], [8.77, 5.32, 9.32], [5.84, 10.45, 4.51], [1.72, 8.18, 6.57], [0.37, 3.75, 7.61], [6.04, 2.17, 6.08], [3.98, 5.53, 9.43], [7.44, 10.47, 7.13], [7.67, 8.74, 2.85]]}}, "density": {"method": "The volume that VASP's r²SCAN+rVV10 gave after the learned potential's quench.", "known_error": "It was 4% from the measured density (root mean square) in 45 oxide glasses and dense films.", "g_per_cm3": 5.99}, "thermal_conductivity": {"method": "Calculated by the harmonic theory of Allen and Feldman, in r²SCAN+rVV10 without spin, by our plane-wave PAW DFT code. That relaxed the cell's atoms again at its volume, to 0.003 eV/Å, and found its force constants by perturbation theory, at 500 eV and Γ. They were interpolated to 4×4×4 wavevectors, with the long-ranged forces of the Born charges. A mode's diffusivity sums its couplings to the others by the heat flux, and we gave that sum's delta function a Gaussian's standard deviation of 0.94 meV, which is four spacings of the lower half of the modes. The modes have Bose–Einstein statistics, and the structure is frozen at every temperature. Anharmonicity, the long free paths of sound waves, any electrons' heat and a film's interfaces are left out.", "known_error": "It usually reads low, and it failed its check on films. For about 55 bulk oxide glasses at room temperature, it gave a median 0.8 of the measured value, and 0.65 to 1.1 for eight in ten. About a quarter of those were measured as diffusivities, which we multiplied by our own heat capacities. For 19 oxide and nitride films the median was 0.8 too, but that range was 0.5 to 1.6, and it predicted the changes between one laboratory's films no better than assuming none. In–Zn and In–Ga–Zn oxides read 0.45 to 0.75, and no oxide of Hf or Zr could be checked. Other temperatures are nearly unchecked, and the cold values can be much lower still, as Si₃N₄'s was at 100 K.", "at_300_k_w_per_m_k": 0.649, "along_x_y_and_z_at_300_k_w_per_m_k": [0.653, 0.668, 0.627], "by_temperature_w_per_m_k": {"100 K": 0.389, "150 K": 0.497, "200 K": 0.567, "250 K": 0.615, "300 K": 0.649, "400 K": 0.693, "500 K": 0.718, "600 K": 0.733}}, "dielectric_response": {"method": "Perturbation theory in r²SCAN+rVV10 by our DFT code, on a shifted 2×2×2 mesh, with the ions' part from the harmonic modes at Γ. One soft mode can dominate that part in a cell.", "known_error": "These weren't themselves checked against measurements. In 356 oxide cells both constants were a median 2% above those of a method in VASP, whose static constant erred by about 25% against measured oxides. That one was 1.6 to 1.8 times too high for five of nine films with much La or Zr, and only 0.4 to 0.6 of the four highest measured constants, those of Nb₂O₅, SrTa₂O₆, LaLuO₃ and a bismuth borate.", "electronic_dielectric_constant": 3.91, "static_dielectric_constant": 13.3, "mean_born_charges_e": {"Ge": 3.4, "O": -1.96, "W": 5.18, "Zn": 2.25}}, "run_times": ["r²SCAN+rVV10 relaxation, perturbation theory with a field and Allen–Feldman sums in our DFT code (103 atoms): 704 s on 16 vCPUs (AMD EPYC)."]}